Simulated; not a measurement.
{"formula": "Yb2RhOsO6", "space_group": "C2/m", "property": "orbital make-up of the electronic states", "method": {"name": "r²SCAN, with Löwdin's projections of the states", "program": "our DFT code", "known_error": "In our tests on 61 crystals, our DFT code and VASP agreed within 0.05 eV on a centre and 1 point on a share nine times in ten, but another choice of orbitals often changes a share by 10 to 60% of itself, and typically moves a centre by 0.1 eV, or by 0.3 for an early metal's d and 0.7 for a metal's p."}, "notes": ["Our DFT code projects the states on free atoms' orbitals, made orthogonal by Löwdin's method, and our own script averages over energy, so counts and shares are approximate.", "A shell's centre is the mean energy of the middle 80% of its filled states, over all its element's atoms, and its marks are the means around their 10% and 90% points. Its count includes its share of the bonds, so a formally empty shell has one too.", "What a shell has below the lowest energy that is counted, as in the 2s bands of N, O and F, is left out, so its count can be short.", "Energies are from the Fermi level, and states are counted down to −12 eV. A shell may have gaps between its marks, so its centre is a mean and needn't be a level. Weight in a distant band can pull a mark far out, and the centre too.", "Densities of states are of both spins, and are converged to about 5%, except beside narrow peaks and in dips. Those at the Fermi level are averaged over about 0.1 eV, so beside a steep edge they take in its tail.", "The rest of the states lies in shells that aren't named, such as most elements' outer s, or in no orbital, as between the atoms. Most metals' empty p shells aren't projected on, so their neighbours' counts and shares take in part of that weight.", "The d shell of Yb is wide enough to take in part of the neighbours' states, so its weight in the filled states and at the Fermi level can be too high.", "These states are calculated without spin–orbit coupling, which would split Os 5d and Yb 4f.", "The remaining notes are on the crystal's structure and ground state.", "r²SCAN binds trivalent Yb too weakly, by about 0.6 eV for each Yb atom beyond its usual error, and divalent YbCl₂ by 0.4, in our tests against measurement. It also puts Yb's filled 4f levels too high, which narrows the gap of a compound of divalent Yb or closes it.", "The magnetic orders were compared without spin–orbit coupling, which is strong on Os, and can change which is lowest.", "r²SCAN can give a metal moments that are too large, or that the real one lacks, and can choose the wrong order."], "caution": "The crystal's structure or ground state is in some doubt; see the notes after the results.", "structure": {"cell": {"a": 9.522, "b": 5.406, "c": 5.506, "beta": 124.41}, "sites": [["Yb", "4i", 0.2502, 0, 0.7245], ["Rh", "2a", 0, 0, 0], ["Os", "2d", 0, 0.5, 0.5], ["O", "4i", 0.2564, 0, 0.1348], ["O", "8j", 0.0732, 0.2489, 0.3308]], "relaxed_in": "r²SCAN", "starting_structure": "a calculated one from the Alexandria database"}, "values": {"filled_shells": {"Yb 5d": {"electrons_per_atom": 1.0, "centre_eV": -5.72, "lower_mark_eV": -7.8, "upper_mark_eV": -2.3}, "Yb 4f": {"electrons_per_atom": 13.4, "centre_eV": -1.17, "lower_mark_eV": -1.7, "upper_mark_eV": -0.6}, "Rh 4d": {"electrons_per_atom": 7.4, "centre_eV": -3.28, "lower_mark_eV": -7.3, "upper_mark_eV": -1.2}, "Os 5d": {"electrons_per_atom": 5.7, "centre_eV": -4.22, "lower_mark_eV": -7.9, "upper_mark_eV": -0.6}, "O 2p": {"electrons_per_atom": 4.9, "centre_eV": -5.35, "lower_mark_eV": -7.7, "upper_mark_eV": -2.6}}, "states_at_the_fermi_level_per_eV_per_atom": 0.9, "mean_states_per_eV_per_atom_in_ranges_from_the_fermi_level": {"−1.5 to 0 eV": 1.93, "−0.3 to 0 eV": 0.48, "0 to 0.3 eV": 0.52, "0 to 1.5 eV": 0.43}, "shares_at_the_fermi_level_percent": {"Yb 4f": 79, "Os 5d": 10, "O 2p": 6, "Rh 4d": 3, "Yb 5d": 1, "the rest": 1}, "states_at_the_fermi_level_per_eV_per_atom_of_its_element": {"Yb 5d": 0.043, "Yb 4f": 3.55, "Rh 4d": 0.25, "Os 5d": 0.86, "O 2p": 0.095}}, "ground_state": {"method": "r²SCAN", "program": "our DFT code", "energy_above_hull_meV_per_atom": 146, "magnetic_order": "ferromagnetic"}, "notes_on_the_results": {"notes": ["Within 1.5 eV of the Fermi level the density of states, per eV and atom and averaged over about 0.1 eV, is highest (6.35) at −1.30 eV. It stays above half of that from −1.43 to −1.12 eV. Within 1.5 eV of the Fermi level it is lowest (0.18) at +0.80 eV.", "The remaining notes are on the crystal's structure and ground state.", "With an open 4f shell on Yb, the crystal may really have a gap: in our tests r²SCAN left none in NaYbS₂, to which HSE06 gave 2.2 eV."]}, "run_times": {"this_property": ["Our DFT code, r²SCAN single point with density of states (10 atoms, 648 k-points, 4,335-point k-mesh for the density of states, spin-polarised): 2.0 min on 16 vCPUs (AMD EPYC)."]}}